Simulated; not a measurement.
{"formula": "PdPtGe2", "space_group": "P-3m1", "property": "relaxed structure and formation energy", "method": {"name": "r²SCAN", "program": "our DFT code", "known_error": "On alloys and other crystals with few anions or none in our tests, it missed measured formation enthalpies by 0.05 eV per atom and volumes by 1.5% on average. Its competing phases and elements may have used any of our builds. Put on one zero, their energies agreed within 0.13 meV per atom in nine of ten, but about one magnetic run in fifty ended in another state."}, "notes": ["A learned potential took the relaxation's first steps, and DFT finished it. No distortion of lower symmetry was looked for, except any that an order of spins or orbitals brings, so the crystal may be unstable against one.", "The values with spin–orbit coupling rest on a further run, with no atom moved. All the others leave it out. In our tests on six compounds, our DFT code and VASP differed by 0.01 eV per atom on average in the coupling's effect on the formation energy.", "The hull is built from a list of measured and predicted phases of these elements, in the same method. Most of those were relaxed by a learned potential and then loosely by DFT, which in a few left the potential's cell as it was.", "In our tests the cohesive energies of 22 transition metals missed by 0.4 eV per atom on average, and a compound carries its elements' errors in proportion.", "The states at the Fermi level are averaged over about 0.1 eV.", "The formation energy is relative to fcc Pd (ferromagnetic in r²SCAN, unlike the real metal; the moments lower that metal by about 10 meV per Pd atom), fcc Pt and diamond Ge."], "caution": "Some of these results are doubtful; see the notes after them.", "values": {"formation_energy_eV_per_atom": -0.393, "energy_above_hull_meV_per_atom": 69, "cohesive_energy_eV_per_atom": 4.78, "band_gap_eV": 0.0, "states_at_fermi_level_per_eV_per_atom": 0.45, "unenhanced_sommerfeld_coefficient_mJ_per_K2_per_mol_of_atoms": 1.06, "density_g_per_cm3": 10.88, "volume_Å3_per_atom": 17.04, "magnetic_order": "none", "formation_energy_with_spin_orbit_eV_per_atom": -0.38, "band_gap_with_spin_orbit_eV": 0.0, "states_at_fermi_level_with_spin_orbit_per_eV_per_atom": 0.44, "dimensions_of_bonding": 3, "is_polar": false, "nearest_neighbours_Å": {"Pt–Ge": 2.57, "Pd–Ge": 2.6}, "neighbours": {"Pd": "6 Ge at 2.60 Å and 2 Pt at 2.71 Å", "Pt": "6 Ge at 2.57 Å and 2 Pd at 2.71 Å", "Ge": "3 Pt at 2.57 Å and 3 Pd at 2.60 Å"}, "shortest_distances_of_other_pairs_Å": {"Ge–Ge": 3.43, "Pd–Pd": 3.81, "Pt–Pt": 3.81}, "lowest_mixture_of_other_formulas": [{"formula": "PdPt3Ge4", "space_group": "Pm", "share_of_atoms": 0.5, "formation_energy_eV_per_atom": -0.467, "structure_is_from": "OQMD"}, {"formula": "Pd3PtGe4", "space_group": "Pm", "share_of_atoms": 0.5, "formation_energy_eV_per_atom": -0.44, "structure_is_from": "OQMD"}], "energy_above_that_mixture_meV_per_atom": 60}, "structure": {"cell": {"a": 3.813, "c": 5.413}, "sites": [["Pd", "1a", 0, 0, 0], ["Pt", "1b", 0, 0, 0.5], ["Ge", "2d", "1/3", "2/3", 0.2565]], "relaxed_in": "r²SCAN", "before_relaxation": {"source": "a calculated one from the Alexandria database", "space_group": "P-1", "cell": {"a": 3.785, "b": 3.856, "c": 5.471, "alpha": 89.99, "beta": 89.93, "gamma": 61.32}, "sites": [["Pd", "1a", 0, 0, 0], ["Pt", "1b", 0, 0, 0.5], ["Ge", "2i", 0.3322, 0.3434, 0.7444]]}}, "notes_on_the_results": {"notes": ["The crystal's relaxation began in space group P-1 with 4 atoms in the primitive cell, and ended within 0.03 Å of the higher symmetry of space group P-3m1.", "The crystal lies 69 meV per atom above another structure of this formula, one from OQMD in space group P2_1/m. That structure has a formation energy of −0.463 eV per atom and 16.3 Å³ per atom, and is listed with 8 atoms in its primitive cell. On its own mesh of k-points, that structure's gap is zero in r²SCAN.", "No lower state came from starting with parallel or opposed spins."]}, "run_times": {"relaxation_and_ground_state": ["The learned potential PET-MAD, first guess at the structure, which DFT may not use (4 atoms): 14 s on 4 vCPUs (AMD EPYC).", "Our DFT code, r²SCAN single point, 8 runs: from 9 s (4 atoms, 480 k-points, light settings) to 24 s (8 atoms, 243 k-points, spin-polarised, light settings) on 4 vCPUs (Intel Xeon), summing to 1.8 min.", "Our DFT code, r²SCAN single point, 2 runs (8 atoms, 240 k-points, spin-polarised, light settings): 14 to 20 s each on 16 vCPUs (Intel Xeon).", "Our DFT code, r²SCAN relaxation, 2 runs (4 atoms): 15 s (600 k-points, 7 steps) and 26 s (3,300 k-points, 6 steps) on 16 vCPUs (Intel Xeon).", "Our DFT code, r²SCAN single point with band energies (4 atoms, 600 k-points, bands at 880 k-points): 11 s on 16 vCPUs (Intel Xeon).", "Our DFT code, r²SCAN single point with density of states (4 atoms, 2,025 k-points): 19 s on 16 vCPUs (Intel Xeon).", "Our DFT code, r²SCAN+SOC single point with density of states (4 atoms, 2,025 k-points): 42 s on 16 vCPUs (Intel Xeon).", "Together these used 47 vCPU-minutes."]}}